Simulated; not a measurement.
{"series": "Ions by the loss of I from AlIX, in the gas", "what_changes": "the ligand X", "about": "These values are gathered from the members' own records, and the series may have further members that aren't given here. A pair of members is compared in the methods that have both. The methods disagree on it if two put it in opposite orders, each by more than any stated margin, and it's otherwise too close to tell if one is within that margin. Signs are counted likewise. A percentage is null where the mean size is within the margin. Agreement between methods doesn't show that they're right.", "quantities": [{"quantity": "the threshold at 0 K of dissociative attachment, with the electron on what is lost, in eV", "methods_and_checks": ["A threshold is the least energy that an electron has to bring for the parts at rest, with no barrier or resonance calculated, and a negative one means that the step gives out energy. Single points in PySCF, in a triple-zeta basis with diffuse functions (quadruple zeta for CCSD(T)), on ωB97X-D3(BJ) structures, with a shared spin–orbit shift and, unless the value is vertical, zero-point energy. A member may never have been made. Each ion has the lowest form that any start reached. Other isomers weren't searched for, and may lie lower. Thresholds of attachment aren't checked against measurements."], "members": [{"member": "e⁻ + AlHI → AlH + I⁻ (X = H)", "ωB97M-V": -0.93, "PBE0-D3(BJ)": -0.58, "r²SCAN-D4": -0.45, "B2GP-PLYP-D3(BJ)": -0.66, "CCSD(T)": -0.83}, {"member": "e⁻ + AlMeI → AlMe + I⁻ (X = Me)", "ωB97M-V": -0.95, "PBE0-D3(BJ)": -0.61, "r²SCAN-D4": -0.5, "B2GP-PLYP-D3(BJ)": -0.69, "CCSD(T)": -0.88}, {"member": "e⁻ + AlFI → AlF + I⁻ (X = F)", "ωB97M-V": -1.71, "PBE0-D3(BJ)": -1.33, "r²SCAN-D4": -1.2, "B2GP-PLYP-D3(BJ)": -1.41, "CCSD(T)": -1.57}, {"member": "e⁻ + AlClI → AlCl + I⁻ (X = Cl)", "ωB97M-V": -1.59, "PBE0-D3(BJ)": -1.21, "r²SCAN-D4": -1.09, "B2GP-PLYP-D3(BJ)": -1.3, "CCSD(T)": -1.45}, {"member": "e⁻ + AlBrI → AlBr + I⁻ (X = Br)", "ωB97M-V": -1.56, "PBE0-D3(BJ)": -1.19, "r²SCAN-D4": -1.07, "B2GP-PLYP-D3(BJ)": -1.27, "CCSD(T)": -1.42}, {"member": "e⁻ + AlI2 → AlI + I⁻ (X = I)", "ωB97M-V": -1.48, "PBE0-D3(BJ)": -1.12, "r²SCAN-D4": -1.01, "B2GP-PLYP-D3(BJ)": -1.21, "CCSD(T)": -1.36}], "agreement": {"margin": 0.05, "all methods": {"on_each_member's_sign": {"agree": 6, "disagree": 0}, "on_each_pair's_order": {"agree": 13, "disagree": 0, "too_close_to_tell": 2}}, "PBE0-D3(BJ) against ωB97M-V": {"on_each_member's_sign": {"agree": 6, "disagree": 0}, "on_each_pair's_order": {"agree": 13, "disagree": 0, "too_close_to_tell": 2}, "mean_difference": 0.363, "mean_absolute_difference_as_percent_of_the_mean_size": 26.5, "mean_absolute_difference_in_changes_between_members_as_percent_of_their_mean_size": 5.1}, "r²SCAN-D4 against ωB97M-V": {"on_each_member's_sign": {"agree": 6, "disagree": 0}, "on_each_pair's_order": {"agree": 13, "disagree": 0, "too_close_to_tell": 2}, "mean_difference": 0.483, "mean_absolute_difference_as_percent_of_the_mean_size": 35.3, "mean_absolute_difference_in_changes_between_members_as_percent_of_their_mean_size": 6.8}, "B2GP-PLYP-D3(BJ) against ωB97M-V": {"on_each_member's_sign": {"agree": 6, "disagree": 0}, "on_each_pair's_order": {"agree": 13, "disagree": 0, "too_close_to_tell": 2}, "mean_difference": 0.28, "mean_absolute_difference_as_percent_of_the_mean_size": 20.4, "mean_absolute_difference_in_changes_between_members_as_percent_of_their_mean_size": 4.7}, "CCSD(T) against ωB97M-V": {"on_each_member's_sign": {"agree": 6, "disagree": 0}, "on_each_pair's_order": {"agree": 13, "disagree": 0, "too_close_to_tell": 2}, "mean_difference": 0.118, "mean_absolute_difference_as_percent_of_the_mean_size": 8.6, "mean_absolute_difference_in_changes_between_members_as_percent_of_their_mean_size": 8.3}}}, {"quantity": "the threshold at 0 K of dissociative ionisation, in eV", "methods_and_checks": ["A threshold is the least energy that an electron has to bring for the parts at rest, with no barrier or resonance calculated, and a negative one means that the step gives out energy. Single points in PySCF, in a triple-zeta basis with diffuse functions (quadruple zeta for CCSD(T)), on ωB97X-D3(BJ) structures, with a shared spin–orbit shift and, unless the value is vertical, zero-point energy. A member may never have been made. Each ion has the lowest form that any start reached. Other isomers weren't searched for, and may lie lower. The check that follows covers only the members that are marked as within it. On 16 measured thresholds of dissociative ionisation (of halomethanes, three hydrides and three carbonyls), ωB97M-V is off by a mean of 0.25 eV (2.1%), which passes the limit of 3% that was set beforehand, as do its trends."], "members": [{"member": "e⁻ + AlHI → AlH⁺ + I + 2 e⁻ (X = H)", "ωB97M-V": 10.19, "PBE0-D3(BJ)": 10.52, "r²SCAN-D4": 10.57, "B2GP-PLYP-D3(BJ)": 10.36, "CCSD(T)": 10.4}, {"member": "e⁻ + AlMeI → AlMe⁺ + I + 2 e⁻ (X = Me)", "ωB97M-V": 9.71, "PBE0-D3(BJ)": 10.0, "r²SCAN-D4": 10.06, "B2GP-PLYP-D3(BJ)": 9.89, "CCSD(T)": 9.91}, {"member": "e⁻ + AlFI → AlF⁺ + I + 2 e⁻ (X = F)", "ωB97M-V": 10.97, "PBE0-D3(BJ)": 11.23, "r²SCAN-D4": 11.21, "B2GP-PLYP-D3(BJ)": 11.07, "CCSD(T)": 11.04}, {"member": "e⁻ + AlClI → AlCl⁺ + I + 2 e⁻ (X = Cl)", "ωB97M-V": 10.62, "PBE0-D3(BJ)": 10.89, "r²SCAN-D4": 10.89, "B2GP-PLYP-D3(BJ)": 10.75, "CCSD(T)": 10.73}, {"member": "e⁻ + AlBrI → AlBr⁺ + I + 2 e⁻ (X = Br)", "ωB97M-V": 10.46, "PBE0-D3(BJ)": 10.72, "r²SCAN-D4": 10.74, "B2GP-PLYP-D3(BJ)": 10.59, "CCSD(T)": 10.58}, {"member": "e⁻ + AlI2 → AlI⁺ + I + 2 e⁻ (X = I)", "ωB97M-V": 10.21, "PBE0-D3(BJ)": 10.47, "r²SCAN-D4": 10.49, "B2GP-PLYP-D3(BJ)": 10.32, "CCSD(T)": 10.31}], "agreement": {"margin": 0.05, "all methods": {"on_each_member's_sign": {"agree": 6, "disagree": 0}, "on_each_pair's_order": {"agree": 14, "disagree": 0, "too_close_to_tell": 1}}, "PBE0-D3(BJ) against ωB97M-V": {"on_each_member's_sign": {"agree": 6, "disagree": 0}, "on_each_pair's_order": {"agree": 14, "disagree": 0, "too_close_to_tell": 1}, "mean_difference": 0.278, "mean_absolute_difference_as_percent_of_the_mean_size": 2.7, "mean_absolute_difference_in_changes_between_members_as_percent_of_their_mean_size": 5.7}, "r²SCAN-D4 against ωB97M-V": {"on_each_member's_sign": {"agree": 6, "disagree": 0}, "on_each_pair's_order": {"agree": 14, "disagree": 0, "too_close_to_tell": 1}, "mean_difference": 0.3, "mean_absolute_difference_as_percent_of_the_mean_size": 2.9, "mean_absolute_difference_in_changes_between_members_as_percent_of_their_mean_size": 12.0}, "B2GP-PLYP-D3(BJ) against ωB97M-V": {"on_each_member's_sign": {"agree": 6, "disagree": 0}, "on_each_pair's_order": {"agree": 14, "disagree": 0, "too_close_to_tell": 1}, "mean_difference": 0.137, "mean_absolute_difference_as_percent_of_the_mean_size": 1.3, "mean_absolute_difference_in_changes_between_members_as_percent_of_their_mean_size": 7.4}, "CCSD(T) against ωB97M-V": {"on_each_member's_sign": {"agree": 6, "disagree": 0}, "on_each_pair's_order": {"agree": 14, "disagree": 0, "too_close_to_tell": 1}, "mean_difference": 0.135, "mean_absolute_difference_as_percent_of_the_mean_size": 1.3, "mean_absolute_difference_in_changes_between_members_as_percent_of_their_mean_size": 12.9}}}, {"quantity": "the threshold at 0 K of dissociative attachment, with the electron on what remains, in eV", "methods_and_checks": ["A threshold is the least energy that an electron has to bring for the parts at rest, with no barrier or resonance calculated, and a negative one means that the step gives out energy. Single points in PySCF, in a triple-zeta basis with diffuse functions (quadruple zeta for CCSD(T)), on ωB97X-D3(BJ) structures, with a shared spin–orbit shift and, unless the value is vertical, zero-point energy. A member may never have been made. Each ion has the lowest form that any start reached. Other isomers weren't searched for, and may lie lower. Thresholds of attachment aren't checked against measurements."], "members": [{"member": "e⁻ + AlHI → AlH⁻ + I (X = H)", "ωB97M-V": 1.94, "PBE0-D3(BJ)": 2.06, "r²SCAN-D4": 2.13, "B2GP-PLYP-D3(BJ)": 2.14, "CCSD(T)": 1.91}, {"member": "e⁻ + AlClI → AlCl⁻ + I (X = Cl)", "ωB97M-V": 1.33, "PBE0-D3(BJ)": 1.48, "r²SCAN-D4": 1.59, "B2GP-PLYP-D3(BJ)": 1.52, "CCSD(T)": 1.34}, {"member": "e⁻ + AlBrI → AlBr⁻ + I (X = Br)", "ωB97M-V": 1.23, "PBE0-D3(BJ)": 1.38, "r²SCAN-D4": 1.49, "B2GP-PLYP-D3(BJ)": 1.42, "CCSD(T)": 1.24}, {"member": "e⁻ + AlI2 → AlI⁻ + I (X = I)", "ωB97M-V": 1.1, "PBE0-D3(BJ)": 1.25, "r²SCAN-D4": 1.35, "B2GP-PLYP-D3(BJ)": 1.28, "CCSD(T)": 1.1}], "agreement": {"margin": 0.05, "all methods": {"on_each_member's_sign": {"agree": 4, "disagree": 0}, "on_each_pair's_order": {"agree": 6, "disagree": 0}}, "PBE0-D3(BJ) against ωB97M-V": {"on_each_member's_sign": {"agree": 4, "disagree": 0}, "on_each_pair's_order": {"agree": 6, "disagree": 0}, "mean_difference": 0.142, "mean_absolute_difference_as_percent_of_the_mean_size": 10.2, "mean_absolute_difference_in_changes_between_members_as_percent_of_their_mean_size": 3.4}, "r²SCAN-D4 against ωB97M-V": {"on_each_member's_sign": {"agree": 4, "disagree": 0}, "on_each_pair's_order": {"agree": 6, "disagree": 0}, "mean_difference": 0.24, "mean_absolute_difference_as_percent_of_the_mean_size": 17.1, "mean_absolute_difference_in_changes_between_members_as_percent_of_their_mean_size": 8.4}, "B2GP-PLYP-D3(BJ) against ωB97M-V": {"on_each_member's_sign": {"agree": 4, "disagree": 0}, "on_each_pair's_order": {"agree": 6, "disagree": 0}, "mean_difference": 0.19, "mean_absolute_difference_as_percent_of_the_mean_size": 13.6, "mean_absolute_difference_in_changes_between_members_as_percent_of_their_mean_size": 2.3}, "CCSD(T) against ωB97M-V": {"on_each_member's_sign": {"agree": 4, "disagree": 0}, "on_each_pair's_order": {"agree": 6, "disagree": 0}, "mean_difference": -0.0025, "mean_absolute_difference_as_percent_of_the_mean_size": 0.9, "mean_absolute_difference_in_changes_between_members_as_percent_of_their_mean_size": 5.0}}}]}